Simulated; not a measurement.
{"formula": "CuSn2As3", "space_group": "Cc", "property": "surface energy and work function", "of": {"face": "(1 1 -1)", "terminations": ["CuSn, with As at 0.28 Å beneath it as cut", "2 As, with CuSn at 0.57 Å beneath it as cut"]}, "method": {"name": "r²SCAN+rVV10 on a slab", "program": "dft", "known_error": "In our r²SCAN tests, work functions were 0.2 eV too low on average and up to 0.7 (37 faces of 16 crystals), and five elements' mean surface energies within 21% of measurement; compounds' are untested."}, "notes": ["The surface stress is rough: in our test on one face of a metal, it went from 0.8 to 1.9 N/m with the mesh and the thickness.", "The cut breaks 5.3 Cu–As (2.35 to 2.39 Å) and 5.3 Sn–As (2.60 to 2.66 Å) bonds per nm², for the two new faces together.", "The slab's two sides differ, so its energy and stress are their means, and any pair of numbers is in the order of the terminations.", "The slab is bare and stoichiometric. A learned potential (PET-OMat) chose its cut and starting positions, from which r²SCAN+rVV10 relaxed it, with its middle held. A reconstruction may have been missed, and no other thickness was tried.", "The values leave out spin–orbit coupling."], "caution": "Some of these results are doubtful; see the notes after them.", "structure": {"cell": {"a": 7.182, "b": 12.439, "c": 7.197, "beta": 109.65}, "sites": [["Cu", "4a", 0, 0.0806, 0], ["Sn", "4a", 0.0051, 0.2447, 0.5132], ["Sn", "4a", 0.0246, 0.418, 0.0144], ["As", "4a", 0.353, 0.0829, 0.1248], ["As", "4a", 0.3941, 0.2626, 0.623], ["As", "4a", 0.4086, 0.4317, 0.1547]], "relaxed_in": "r²SCAN+rVV10", "starting_structure": "a calculated one from the Alexandria database", "slab": {"atoms": 24, "thickness_A": 10.6, "surface_cell": {"a": 7.18, "b": 8.28, "gamma": 73.3}}}, "values": {"mean_surface_energy_J_per_m2": 0.74, "work_function_eV": null, "mean_tensile_surface_stress_averaged_over_directions_N_per_m": 0.8, "outer_atoms_move_out_from_slab_middle_A": [{"Sn": -0.19, "Cu": -0.7}, {"As": {"least": -0.02, "greatest": 0.14}}]}, "ground_state": {"method": "r²SCAN+rVV10", "program": "dft", "energy_above_hull_meV_per_atom": 0, "magnetic_order": "none"}, "notes_on_the_results": {"notes": ["The crystal has next to no gap, but the slab has one of 0.22 eV, and its Fermi level is taken at the middle of that. So its levels are unreliable, and aren't given as values.", "Relaxing forms new As–As bonds of 2.48 Å.", "It moves Sn atoms by up to 1.1 Å, so the values are of a face that has rearranged, and may no longer end as it was cut.", "Another cut of this face gives 0.82 J/m², as the mean of its two sides.", "The remaining notes are on the crystal's structure and ground state.", "The ground state's bands, in r²SCAN+rVV10, touch or overlap only slightly, and that functional can close a real gap."]}, "run_times": {"this_property": ["The learned potential PET-OMat, first guess at the structure, which DFT may not use (12 atoms): 12 s on 4 vCPUs (AMD EPYC).", "The learned potential PET-OMat, screening and relaxations of candidate slabs, 3 runs (at most 128 atoms): from 65 s (1 face) to 6.7 min (14 faces) on 16 vCPUs (AMD EPYC), summing to 9.3 min.", "r²SCAN+rVV10 relaxation in a fixed cell, 4 runs (cell with vacuum): from 64 s (24 atoms, 36 k-points, 6 steps) to 3.5 min (48 atoms, 15 k-points, 7 steps) on 16 vCPUs (AMD EPYC), summing to 9.9 min.", "r²SCAN+rVV10 single point, 5 runs: from 57 s (12 atoms, 728 k-points) to 2.4 min (48 atoms, 28 k-points, cell with vacuum) on 16 vCPUs (AMD EPYC), summing to 6.8 min.", "r²SCAN+rVV10 single point with band energies (24 atoms, 56 k-points, bands at 20 k-points, cell with vacuum): 93 s on 16 vCPUs (AMD EPYC).", "r²SCAN+rVV10 single point, 2 runs: 29 s (12 atoms, 640 k-points) and 2.1 min (24 atoms, 364 k-points) on 16 vCPUs (AMD EPYC).", "r²SCAN+rVV10 single point (12 atoms, 704 k-points): 5.2 min on 4 vCPUs (Intel Xeon 6975P-C).", "Together these used 8.4 vCPU-hours.", "These runs were for 4 cuts of its faces together."]}}